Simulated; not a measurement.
{"formula": "Co3ZnC", "space_group": "Pm-3m", "property": "phonon-limited electrical resistivity", "method": {"name": "An attempt at harmonic phonons and their coupling to each spin's electrons by linear response in PBEsol, without spin–orbit coupling", "program": "dft", "known_error": "It leaves out magnons and disorder of the spins, and in our tests it gave 0.24 to 0.79 times the measured resistivities of seven magnets that are ordered at 300 K, and Fe's current a polarisation of 21%, against 77% measured in a film (arXiv:2412.20531)."}, "notes": ["It's in PBEsol since we don't run r²SCAN's linear response on magnets.", "The remaining notes are on the crystal's structure and ground state.", "r²SCAN puts the magnetic metals Cr, Fe and Co too low in energy beside many of their compounds, so one that has been made can seem unstable, most of all where that element is among its competing phases.", "r²SCAN can give a metal moments that are too large, or that the real one lacks, and can choose the wrong order."], "caution": "Some of these results are doubtful; see the notes after them.", "structure": {"cell": {"a": 3.722}, "sites": [["Co", "3c", 0, 0.5, 0.5], ["Zn", "1a", 0, 0, 0], ["C", "1b", 0.5, 0.5, 0.5]], "relaxed_in": "r²SCAN", "starting_structure": "a calculated one from the Materials Project"}, "values": {"resistivity_300K_microohm_cm": null}, "ground_state": {"method": "r²SCAN", "program": "dft", "energy_above_hull_meV_per_atom": 131, "magnetic_order": "antiferromagnetic", "kind_of_order_is_decided_in_this_method": false}, "notes_on_the_results": {"notes": ["No value is given. PBEsol loses or turns 75% of its moments, so the response would be of another state than the ground state's. Either state may be the real one.", "Its moments change by 22% with the smearing and k-points of the linear response, so they are too fragile for it.", "The run wasn't on the structure given, but on the one to which it relaxes again in PBEsol.", "The remaining notes are on the crystal's structure and ground state.", "Another structure of this formula, one from the Materials Project in space group Pm-3m, which starts out like the crystal and relaxes to a lower minimum, lies 9 meV per atom below the crystal.", "In its magnetic order, a distortion strains the crystal by up to 0.5%, which is averaged out in the structure that is given."]}, "run_times": {"this_property": ["PBEsol single point (20 atoms, 49 k-points, spin-polarised): 8 s on 4 vCPUs (AMD EPYC).", "PBEsol relaxation, 3 runs (20 atoms, spin-polarised): from 14 s (196 k-points, 3 steps) to 20 s (500 k-points, 4 steps) on 16 vCPUs (AMD EPYC), summing to 51 s.", "PBEsol DFPT electron–phonon coupling with its ground state and Boltzmann resistivity, with its SCF unconverged (20 atoms, 128 k-points, 16-point q-mesh, spin-polarised): 20 min on 60 vCPUs (Intel Xeon).", "Together these used 20 vCPU-hours."]}}